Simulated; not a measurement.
{"formula": "La2Pt4AuGa3", "space_group": "P-4m2", "property": "relaxed structure and formation energy", "method": {"name": "r²SCAN", "program": "our DFT code", "known_error": "On alloys and other crystals with few anions or none in our tests, it missed measured formation enthalpies by 0.05 eV per atom and volumes by 1.5% on average. Its competing phases and elements may have used any of our builds. Put on one zero, their energies agreed within 0.13 meV per atom in nine of ten, but about one magnetic run in fifty ended in another state."}, "notes": ["A learned potential took the relaxation's first steps, and DFT finished it. No distortion of lower symmetry was looked for, except any that an order of spins or orbitals brings, so the crystal may be unstable against one.", "The values with spin–orbit coupling rest on a further run, with no atom moved. All the others leave it out. In our tests on six compounds, our DFT code and VASP differed by 0.01 eV per atom on average in the coupling's effect on the formation energy.", "The hull is built from a list of measured and predicted phases of these elements, in the same method. Most of those were relaxed by a learned potential and then loosely by DFT, which in a few left the potential's cell as it was.", "In our tests the cohesive energies of 22 transition metals missed by 0.4 eV per atom on average, and a compound carries its elements' errors in proportion.", "The states at the Fermi level are averaged over about 0.1 eV.", "A label such as Pt1 counts that element's sites, in the structure's order.", "The formation energy is relative to double hcp La, fcc Pt, fcc Au and α-Ga.", "Our list of phases has no other structure of this formula, so none was compared."], "values": {"formation_energy_eV_per_atom": -0.99, "energy_above_hull_meV_per_atom": 27, "cohesive_energy_eV_per_atom": 5.24, "band_gap_eV": 0.0, "states_at_fermi_level_per_eV_per_atom": 0.35, "unenhanced_sommerfeld_coefficient_mJ_per_K2_per_mol_of_atoms": 0.83, "density_g_per_cm3": 12.3, "volume_Å3_per_atom": 19.76, "magnetic_order": "none", "formation_energy_with_spin_orbit_eV_per_atom": -0.971, "band_gap_with_spin_orbit_eV": 0.0, "states_at_fermi_level_with_spin_orbit_per_eV_per_atom": 0.36, "dimensions_of_bonding": 3, "is_polar": false, "nearest_neighbours_Å": {"Pt–Ga": 2.48, "Pt–Au": 2.75, "La–Pt": 3.11}, "neighbours": {"La": "8 Pt (4 at 3.11 and 4 at 3.58 Å), 6 Ga (4 at 3.30 and 2 at 3.48 Å) and 2 Au at 3.48 Å", "Pt1 and Pt2": "4 Ga at 2.52 Å, 4 Pt at 2.94 Å and 4 La at 3.58 Å [distorted cuboctahedron]", "Pt3": "3 Ga (1 at 2.48 and 2 at 2.75 Å), 2 Au at 2.75 Å and 4 La at 3.11 Å", "Au": "4 Pt at 2.75 Å, 4 Ga at 2.94 Å and 4 La at 3.48 Å [distorted cuboctahedron]", "Ga1": "4 Pt at 2.75 Å, 4 Au at 2.94 Å and 4 La at 3.48 Å [cuboctahedron]", "Ga2": "5 Pt (1 at 2.48 and 4 at 2.52 Å) and 4 La at 3.30 Å"}, "lowest_mixture_of_other_formulas": [{"formula": "LaPt2Ga2", "space_group": "P4/nmm", "share_of_atoms": 0.513, "formation_energy_eV_per_atom": -1.074, "structure_is_by_analogy": true}, {"formula": "La3Pt8Ga3", "space_group": "C2/m", "share_of_atoms": 0.21, "formation_energy_eV_per_atom": -1.066, "structure_is_from": "Alexandria"}, {"formula": "LaPt3Ga2", "space_group": "P6/mmm", "share_of_atoms": 0.149, "formation_energy_eV_per_atom": -1.013, "structure_is_from": "the Materials Project"}, {"formula": "La14Au51", "space_group": "P-6", "share_of_atoms": 0.128, "formation_energy_eV_per_atom": -0.712, "structure_is_from": "the Materials Project"}], "energy_above_that_mixture_meV_per_atom": 27}, "structure": {"cell": {"a": 4.16, "c": 11.42}, "sites": [["La", "2g", 0, 0.5, 0.2552], ["Pt", "1a", 0, 0, 0], ["Pt", "1b", 0.5, 0.5, 0], ["Pt", "2g", 0, 0.5, 0.6578], ["Au", "1c", 0.5, 0.5, 0.5], ["Ga", "1d", 0, 0, 0.5], ["Ga", "2g", 0, 0.5, 0.8749]], "relaxed_in": "r²SCAN", "before_relaxation": {"source": "a calculated one from the Alexandria database", "space_group": "P-4m2", "cell": {"a": 4.153, "c": 11.696}, "sites": [["La", "2g", 0, 0.5, 0.2566], ["Pt", "1a", 0, 0, 0], ["Pt", "1b", 0.5, 0.5, 0], ["Pt", "2g", 0, 0.5, 0.6611], ["Au", "1c", 0.5, 0.5, 0.5], ["Ga", "1d", 0, 0, 0.5], ["Ga", "2g", 0, 0.5, 0.8743]]}}, "notes_on_the_results": {"notes": ["No lower state came from starting with parallel spins."]}, "run_times": {"relaxation_and_ground_state": ["The learned potential PET-MAD, first guess at the structure, which DFT may not use (10 atoms): 18 s on 4 vCPUs (AMD EPYC).", "Our DFT code, r²SCAN single point, 5 runs (10 atoms): from 14 s (243 k-points, light settings) to 30 s (432 k-points) on 4 vCPUs (Intel Xeon), summing to 2.0 min.", "Our DFT code, r²SCAN relaxation (10 atoms, 196 k-points, 6 steps): 36 s on 4 vCPUs (Intel Xeon).", "Our DFT code, r²SCAN single point with band energies (10 atoms, 256 k-points, bands at 121 k-points): 14 s on 16 vCPUs (AMD EPYC).", "Our DFT code, r²SCAN single point with density of states (10 atoms, 147 k-points, 1,176-point k-mesh for the density of states): 14 s on 16 vCPUs (AMD EPYC).", "Our DFT code, r²SCAN+SOC single point with density of states (10 atoms, 147 k-points, 1,176-point k-mesh for the density of states): 34 s on 16 vCPUs (AMD EPYC).", "Together these used 28 vCPU-minutes."]}}